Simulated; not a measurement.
{"formula": "KSi2P3", "space_group": "C2/c", "property": "relaxed structure and ground state", "method": {"name": "optB86b-vdW", "program": "VASP 6.6.1", "in_general": "The crystal is relaxed with density functional theory in VASP, a plane-wave PAW code, using optB86b-vdW, a nonlocal van der Waals functional, with spin. DFT starts from a learned potential's guess (PET-MAD or PET-OMat) where that lies near the starting structure, and from the starting structure too where the guess goes far. A few collinear magnetic orders are tried wherever a moment survives, and the relaxation keeps the starting symmetry unless such an order lowers it. All this is at 0 K, for perfectly ordered crystals, without zero-point energy, spin–orbit coupling or a Hubbard U. VASP gives the energies, forces and stresses, and our own optimiser moves the atoms and the cell, with the stress corrected for the finite cutoff."}, "values": {"volume_Å3_per_atom": 22.45, "density_g_per_cm3": 2.32, "formation_energy_eV_per_atom": -0.385, "band_gap_eV": 1.02, "least_direct_gap_eV": 1.11, "magnetic_order": "none"}, "structure": {"cell": {"a": 10.165, "b": 10.164, "c": 21.013, "beta": 96.94}, "sites": [["K", "8f", 0.0791, 0.1878, 0.0679], ["K", "8f", 0.1702, 0.4373, 0.432], ["Si", "4e", 0, 0.061, 0.25], ["Si", "4e", 0, 0.564, 0.25], ["Si", "8f", 0.0312, 0.1875, 0.8747], ["Si", "8f", 0.2189, 0.4376, 0.6255], ["Si", "8f", 0.2485, 0.1875, 0.75], ["P", "8f", 0.078, 0.3127, 0.5616], ["P", "8f", 0.1, 0.4291, 0.1836], ["P", "8f", 0.1168, 0.0539, 0.6828], ["P", "8f", 0.1332, 0.1958, 0.3165], ["P", "8f", 0.1504, 0.3211, 0.8172], ["P", "8f", 0.1723, 0.0624, 0.9384]], "relaxed_in": "optB86b-vdW", "starting_structure": "a measured one from the Crystallography Open Database", "before_relaxation": {"space_group": "C2/c", "cell": {"a": 10.133, "b": 10.138, "c": 21.118, "beta": 96.88}, "sites": [["K", "8f", 0.079, 0.1879, 0.067], ["K", "8f", 0.1706, 0.4373, 0.433], ["Si", "4e", 0, 0.061, 0.25], ["Si", "4e", 0, 0.564, 0.25], ["Si", "8f", 0.031, 0.1875, 0.8736], ["Si", "8f", 0.2192, 0.4375, 0.6266], ["Si", "8f", 0.2484, 0.1877, 0.75], ["P", "8f", 0.0787, 0.3125, 0.5639], ["P", "8f", 0.1013, 0.4301, 0.1847], ["P", "8f", 0.1156, 0.0556, 0.6838], ["P", "8f", 0.134, 0.1953, 0.3153], ["P", "8f", 0.1488, 0.3195, 0.8164], ["P", "8f", 0.1718, 0.0623, 0.9361]]}}, "measured": ["Measured at an unlisted temperature: a = 10.133 Å, b = 10.138 Å, c = 21.118 Å and β = 96.88° (Feng et al., Journal of Solid State Chemistry, 2013; COD 1562574). The relaxed volume is 0.1% larger. In the measured cell, the relaxed fractional coordinates put every atom within 0.05 Å of its measured place."], "notes_on_the_results": {"notes": ["Relaxed KSi₂P₃: space group C2/c, 48 atoms in the primitive cell, 22.45 Å³ per atom, 2.32 g/cm³", "Neighbours: K1 and K2 have 8 P at 3.24 to 3.60 Å and 2 K at 3.58 to 3.60 Å. Si1, Si2 and Si5 have 4 P at 2.27 to 2.28 Å [SiP₄ tetrahedron, angles 104 to 118°]. Si3 and Si4 have 4 P at 2.24 to 2.27 Å [SiP₄ tetrahedron, angles 107 to 116°]. P1 and P6 have 2 Si at 2.24 Å (107° apart) and 4 K at 3.24 to 3.60 Å. P2, P3, P4 and P5 have 3 Si at 2.27 to 2.28 Å and 2 K at 3.43 to 3.44 Å. The shortest Si–Si distance is 3.57 Å.", "Formation energy: −0.385 eV per atom, from bcc K (space group Im-3m), Si (space group Fd-3m) and black P (space group Cmce; measured enthalpies usually start from red P or else from white P, which lies higher).", "Magnetism: no moments survive from a start with parallel spins.", "Band gap (optB86b-vdW): 1.02 eV, indirect, from a point near k = (0.33, 0.33, 0) to Γ. At their nearest, the two edges' k-points lie 0.29 Å⁻¹ apart. The least direct gap is 1.11 eV, at Γ. Here k is in the reciprocal axes of the conventional cell."]}, "run_times": {"this_calculation": ["The learned potential PET-MAD, first guess at the structure, which DFT may not use (48 atoms): 13 s on 4 vCPUs (AMD EPYC).", "VASP, optB86b-vdW single point, 2 runs (48 atoms): 5.3 min (24 k-points) and 17 min (9 k-points, spin-polarised, light settings) on 32 vCPUs (AMD EPYC).", "The learned potential PET-OMat, finite-difference Hessian to precondition DFT's relaxation (48 atoms): 16 s on 4 vCPUs (Intel Xeon).", "VASP, optB86b-vdW relaxation (48 atoms, 9 k-points, 3 steps): 7.8 min on 32 vCPUs (AMD EPYC).", "VASP, optB86b-vdW single point with band energies (48 atoms, 15 k-points, bands at 101 k-points): 23 min on 32 vCPUs (AMD EPYC).", "Together these used 28 vCPU-hours."]}}